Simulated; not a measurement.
{"formula": "Ni12GaSn3", "space_group": "P4/mmm", "property": "orbital make-up of the electronic states", "method": {"name": "r²SCAN, with Löwdin's projections of the states", "program": "our DFT code", "known_error": "In our tests on 61 crystals, our DFT code and VASP agreed within 0.05 eV on a centre and 1 point on a share nine times in ten, but another choice of orbitals often changes a share by 10 to 60% of itself, and typically moves a centre by 0.1 eV, or by 0.3 for an early metal's d and 0.7 for a metal's p."}, "notes": ["Our DFT code projects the states on free atoms' orbitals, made orthogonal by Löwdin's method, and our own script averages over energy, so counts and shares are approximate.", "A shell's centre is the mean energy of the middle 80% of its filled states, over all its element's atoms, and its marks are the means around their 10% and 90% points. Its count includes its share of the bonds, so a formally empty shell has one too.", "Energies are from the Fermi level, and states are counted down to −12 eV, or −17 for Ga 4s, Ga 4p, Sn 5s and Sn 5p. A shell may have gaps between its marks, so its centre is a mean and needn't be a level. Weight in a distant band can pull a mark far out, and the centre too.", "Densities of states are of both spins, and are converged to about 5%, except beside narrow peaks and in dips. Those at the Fermi level are averaged over about 0.1 eV, so beside a steep edge they take in its tail.", "The rest of the states lies in shells that aren't named, such as most elements' outer s, or in no orbital, as between the atoms. Most metals' empty p shells aren't projected on, so their neighbours' counts and shares take in part of that weight.", "These states are calculated without spin–orbit coupling, which would split Sn 5p."], "caution": "The crystal's structure or ground state is in some doubt; see the notes after the results.", "structure": {"cell": {"a": 3.662, "c": 14.536}, "sites": [["Ni", "1a", 0, 0, 0], ["Ni", "1b", 0, 0, 0.5], ["Ni", "2g", 0, 0, 0.2447], ["Ni", "4i", 0, 0.5, 0.1155], ["Ni", "4i", 0, 0.5, 0.3721], ["Ga", "1c", 0.5, 0.5, 0], ["Sn", "1d", 0.5, 0.5, 0.5], ["Sn", "2h", 0.5, 0.5, 0.244]], "relaxed_in": "r²SCAN", "starting_structure": "a calculated one from the Alexandria database"}, "values": {"filled_shells": {"Ni 3d": {"electrons_per_atom": 8.9, "centre_eV": -1.8, "lower_mark_eV": -3.5, "upper_mark_eV": -0.6}, "Ga 4s": {"electrons_per_atom": 1.3, "centre_eV": -7.32, "lower_mark_eV": -9.6, "upper_mark_eV": -2.0}, "Ga 4p": {"electrons_per_atom": 2.5, "centre_eV": -4.28, "lower_mark_eV": -7.3, "upper_mark_eV": -1.8}, "Sn 5s": {"electrons_per_atom": 1.5, "centre_eV": -8.48, "lower_mark_eV": -10.7, "upper_mark_eV": -2.8}, "Sn 5p": {"electrons_per_atom": 2.9, "centre_eV": -4.54, "lower_mark_eV": -7.3, "upper_mark_eV": -2.1}}, "states_at_the_fermi_level_per_eV_per_atom": 0.51, "mean_states_per_eV_per_atom_in_ranges_from_the_fermi_level": {"−1.5 to 0 eV": 2.19, "−0.3 to 0 eV": 0.9, "0 to 0.3 eV": 0.39, "0 to 1.5 eV": 0.43}, "shares_at_the_fermi_level_percent": {"Ni 3d": 89, "Sn 5p": 3, "Sn 5s": 2, "Ga 4p": 1, "the rest": 3}, "states_at_the_fermi_level_per_eV_per_atom_of_its_element": {"Ni 3d": 0.61, "Ga 4s": 0.035, "Ga 4p": 0.11, "Sn 5s": 0.057, "Sn 5p": 0.092}}, "ground_state": {"method": "r²SCAN", "program": "our DFT code", "energy_above_hull_meV_per_atom": 8, "magnetic_order": "ferromagnetic", "kind_of_order_is_decided_in_this_method": false}, "notes_on_the_results": {"notes": ["Within 1.5 eV of the Fermi level the density of states, per eV and atom and averaged over about 0.1 eV, is highest (3.84) at −1.15 eV. It stays above half of that from −1.43 to −0.63 eV. Within 1.5 eV of the Fermi level it is lowest (0.31) at the upper end of that range.", "The remaining notes are on the crystal's structure and ground state.", "The magnetic order is undecided, since the lowest states are too close to rank with confidence. DFT often gives a metal weak moments that the real one lacks, so this one's may not be real."]}, "run_times": {"this_property": ["Our DFT code, r²SCAN single point with density of states (16 atoms, 300 k-points, 1,620-point k-mesh for the density of states, spin-polarised): 1.7 min on 16 vCPUs (AMD EPYC)."]}}